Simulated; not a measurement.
{"formula": "FrCmS2", "space_group": "R-3m", "property": "electric field gradients and quadrupole couplings", "method": {"name": "r²SCAN+rVV10", "program": "dft", "known_error": "In our tests on 74 crystals, none a known magnet or with a U, 83 quadrupole couplings lay typically 10% from the measured ones, but small ones can be far off, and in four salts with nearly degenerate d orbitals Fe's Mössbauer splittings were mostly 1.6 to 3 times too large."}, "notes": ["The gradients are for atoms at rest. Vzz is the tensor's principal value of largest size. A coupling is the size of eQVzz/h, for the isotope's tabulated quadrupole moment Q (Stone, IAEA, INDC(NDS)-0833, 2021).", "Spin–orbit coupling is left out, which can move the gradients at and beside Cm. In our tests it moved some heavy elements' by next to nothing, and Bi's in Bi₂Se₃ by over half.", "We haven't compared a gradient at Fr with measurement, so the known error doesn't cover it.", "The gradients are those of the magnetic state, whose order, uneven filling of the orbitals or slight distortion can give a site a gradient or an asymmetry that the structure's symmetry forbids. Where it makes a site's atoms differ, the largest is given. An NQR line leaves out the hyperfine field of that order, which would split it.", "The remaining notes are on the crystal's structure and ground state.", "Nearly all the compounds of Cm and Fr from which the hull is built are copies of like elements' compounds, so a missing competing phase is likelier than usual.", "The gap in r²SCAN+rVV10 is typically 20 to 30% too narrow, by our tests.", "With spin–orbit coupling a gap in r²SCAN+rVV10 is usually too narrow, so it needn't be nearer the real one than the gap without.", "r²SCAN+rVV10 can choose the wrong magnetic order, or give one to a crystal that really has none."], "structure": {"cell": {"a": 4.161, "c": 24.568}, "sites": [["Fr", "3a", 0, 0, 0], ["Cm", "3b", 0, 0, 0.5], ["S", "6c", 0, 0, 0.2272]], "relaxed_in": "r²SCAN+rVV10", "starting_structure": "a guess, made by putting other elements into another crystal's structure, with its cell estimated from like compounds, by learned potentials and a fit to DFT's volumes"}, "values": {"sites": {"Fr": {"Vzz_1e21_V_per_m2": -41.9, "asymmetry": 0.0}, "Cm": {"Vzz_1e21_V_per_m2": null}, "S": {"Vzz_1e21_V_per_m2": -0.136, "asymmetry": 0.2, "Vzz_axis": "along c", "isotope": "33S", "quadrupole_coupling_size_MHz": 0.229, "highest_NQR_line_MHz": 0.115}}}, "ground_state": {"method": "r²SCAN+rVV10", "program": "dft", "energy_above_hull_meV_per_atom": 0, "magnetic_order": "antiferromagnetic"}, "notes_on_the_results": {"notes": ["In 10²¹ V/m², Vzz comes out as +14.2 (asymmetry 0.02) at Cm. That isn't given as a value, since the f shell may be partly filled, and this calculation can't be relied on for which of its orbitals are filled.", "By Löwdin's projections, S's p orbital along the axis of Vzz holds 1.66 electrons, and the two across it 1.63 each on average. These counts move charge from anions to cations, so they compare only between sites with like neighbours, and to about 0.03 electron. In our tests an imbalance of under 0.2 electron followed the gradient poorly."]}, "run_times": {"this_property": ["r²SCAN+rVV10 single point with electric field gradients (8 atoms, 196 k-points, spin-polarised): 24 s on 16 vCPUs (Intel Xeon).", "r²SCAN+rVV10 single point (8 atoms, 196 k-points, spin-polarised): 28 s on 16 vCPUs (Intel Xeon).", "Together these used 14 vCPU-minutes."]}}